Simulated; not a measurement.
{"material": "amorphous Si₃₃Ge₃₂S₃₅", "family": "infrared chalcogenide glasses", "design": {"base": "Ge", "second": "Si", "second_percent": 33, "third": "S", "third_percent": 35, "fourth": null, "fourth_percent": 0}, "nominal_atomic_percent": {"Ge": 32.0, "S": 35.0, "Si": 33.0}, "method": "One cell of this glass, which learned potentials quenched from the melt and DFT then relaxed. One cell's values scatter about the glass's. The melts were cooled under a load, which was chosen to bring six trial glasses near their measured densities. So fast a quench leaves more disorder than a real glass has, and the composition may really crystallise or unmix. VASP then calculated the cells in r²SCAN+rVV10 at one k-point, without spin. A cell counts as relaxed if no force is over 0.15 eV/Å. A learned potential proposes how the ions follow a strain or a field, and directions in which it slides are pinned. That can leave one cell's modulus a fifth too high. The moduli are Voigt's averages, an upper bound. Neighbours are counted within 0.4 Å of the sum of their covalent radii but not across four-membered rings, and their means are over the atoms. The mean bond length averages each kind of bond's median. The formation energy is from the elements' crystals and molecules, whose runs had their own cutoff and k-meshes, with no correction. The electrons' responses are plain r²SCAN's. The spectrum is of independent electrons on a finer mesh, with the empty bands raised by HSE06's shift. Tauc's line is fitted where α is 100,000 to 400,000 per cm. The index is at 1550 nm, from that spectrum alone. The index leaves out the defects' absorption, below the Tauc gap or under 0.25 eV in r²SCAN. A nearly gapless cell's index can be a fifth from the others'.", "check_against_measurements": {"summary": "Against measurements on chalcogenide films and glasses, this method's mean error, and its root-mean-square error in a change, were: density 3% low and 4% (32 cases, and 1 with no value); Young's modulus 14% low and 20% (32 cases); index 7% high and 11% (18 cases); dielectric constant κ 4% high and 24% (8 cases, and 2 with no value); Tauc gap 22% low and 29% (27 cases). Over amorphous materials of all sorts, they were 1% high and 2% for 50 bond lengths, and 1% high and 13% for 53 coordination numbers. Between like materials the Tauc gap did no better than predicting no change. There were too few cases to judge dielectric constant κ. No formation energy or thermal conductivity was compared.", "properties": {"density": {"bar": "met", "least_change_taken_as_resolved": "10%"}, "Young's modulus": {"bar": "missed, with an error in a change of 20%, against a bar of 13% and 44% for predicting no change", "least_change_taken_as_resolved": "22%"}, "refractive index": {"bar": "missed, with an error in a change of 11%, against a bar of 3.5% and 22% for predicting no change", "least_change_taken_as_resolved": "13%"}, "mean bond length": {"bar": "missed, with an error in a change of 2.7% among films, against a bar of 2% and 22% for predicting no change", "least_change_taken_as_resolved": "4%"}, "mean coordination number": {"bar": "missed, with an error in a change of 13% (15% among films), against a bar of 10% and 69% for predicting no change", "least_change_taken_as_resolved": "17%"}}, "failed": {"Tauc gap, between like materials": "an error in a change of 29%, against a bar of 9% and 24% for predicting no change"}}, "atoms_in_the_cell": {"Ge": 32, "S": 35, "Si": 33}, "density_g_per_cm3": 3.088, "youngs_modulus_gpa": 54.363, "mean_coordination": 3.24, "mean_bond_length_angstrom": 2.315, "formation_energy_ev_per_atom": -0.176, "static_dielectric_constant": 11.812, "refractive_index": 3.119, "tauc_gap_ev": 1.224, "bulk_modulus_gpa": 33.889, "shear_modulus_gpa": 22.051, "electronic_dielectric_constant": 8.707, "hse06_gap_between_levels_at_gamma_ev": 0.773, "failures": [], "structure_from_the_learned_potential": {"cubic_cell_side_angstrom": 13.281, "positions_angstrom": {"Ge": [[3.818, 5.095, 7.82], [3.512, 8.206, 7.867], [9.115, 10.396, 2.58], [3.597, 10.622, 8.318], [3.66, 0.935, 6.61], [0.08, 13.056, 8.119], [3.395, 9.186, 2.193], [1.331, 0.262, 3.248], [6.06, 5.046, 4.533], [12.358, 8.3, 1.786], [8.91, 6.904, 12.415], [8.422, 12.705, 2.686], [0.284, 8.534, 5.617], [2.229, 6.546, 9.214], [3.857, 4.58, 5.472], [5.902, 11.064, 7.433], [0.232, 7.827, 8.036], [10.14, 1.122, 3.416], [6.63, 0.155, 7.699], [9.817, 6.821, 4.75], [6.951, 2.788, 4.621], [1.011, 9.762, 1.927], [5.866, 0.756, 5.473], [9.106, 9.161, 4.698], [3.587, 4.27, 11.287], [2.543, 6.164, 4.246], [12.177, 7.236, 4.033], [7.232, 6.529, 6.148], [5.669, 5.744, 2.124], [12.364, 1.124, 6.391], [5.575, 6.805, 8.025], [2.224, 12.257, 7.066]], "S": [[4.851, 12.547, 2.168], [2.62, 2.098, 3.279], [6.952, 3.791, 9.292], [1.518, 0.049, 1.012], [8.692, 6.68, 10.075], [12.532, 4.947, 10.775], [8.188, 0.096, 0.518], [0.608, 3.959, 7.872], [11.729, 11.485, 4.216], [5.556, 5.887, 11.782], [4.672, 1.318, 8.706], [11.902, 1.488, 11.311], [2.372, 6.211, 0.425], [9.934, 9.31, 12.324], [12.235, 6.637, 0.276], [11.564, 6.586, 7.948], [9.948, 12.557, 9.633], [7.905, 3.589, 12.831], [7.671, 9.814, 8.169], [4.211, 12.532, 11.545], [4.431, 2.964, 13.092], [10.245, 3.558, 8.532], [9.013, 6.472, 2.598], [3.5, 9.277, 11.67], [9.354, 2.603, 5.115], [1.718, 2.191, 10.771], [11.062, 9.878, 7.622], [6.809, 10.375, 11.205], [12.606, 3.76, 4.283], [12.576, 10.396, 10.483], [0.236, 3.387, 0.442], [9.034, 12.389, 6.122], [10.154, 2.673, 1.817], [6.588, 2.264, 2.455], [11.641, 11.89, 0.55]], "Si": [[3.569, 9.965, 4.43], [3.515, 6.781, 2.15], [6.853, 8.42, 4.735], [0.33, 10.452, 4.208], [7.19, 9.533, 1.472], [0.384, 3.016, 5.971], [2.648, 8.151, 5.589], [0.49, 5.42, 1.107], [9.034, 0.235, 7.958], [0.807, 11.697, 11.327], [2.583, 2.634, 5.337], [11.693, 11.484, 8.863], [6.773, 5.862, 9.904], [6.261, 12.382, 3.784], [8.228, 2.151, 1.091], [2.957, 11.056, 10.59], [0.488, 11.562, 0.42], [12.069, 4.693, 8.684], [13.24, 3.122, 11.628], [10.255, 2.012, 7.079], [2.111, 11.774, 4.728], [0.342, 0.558, 10.398], [5.739, 10.446, 5.063], [10.79, 9.957, 0.963], [7.746, 9.019, 12.586], [12.291, 0.273, 4.172], [5.959, 4.354, 0.107], [5.111, 10.585, 1.319], [4.821, 3.472, 9.248], [5.0, 10.699, 12.293], [7.129, 7.518, 2.593], [0.377, 5.48, 3.485], [9.165, 10.327, 6.737]]}}, "structure_relaxed_by_dft": {"cubic_cell_side_angstrom": 13.298, "positions_angstrom": {"Ge": [[3.627, 5.106, 7.961], [3.42, 8.268, 7.912], [9.176, 10.362, 2.625], [3.632, 10.674, 8.324], [3.658, 0.938, 6.61], [0.101, 13.038, 8.115], [3.471, 9.233, 2.121], [1.349, 0.273, 3.238], [6.047, 5.179, 4.691], [12.404, 8.336, 1.717], [8.099, 6.919, 12.406], [8.513, 12.701, 2.767], [0.302, 8.551, 5.577], [2.051, 6.717, 9.275], [3.807, 4.629, 5.568], [5.935, 11.006, 7.423], [0.139, 7.41, 7.757], [10.189, 1.137, 3.441], [6.629, 0.076, 7.716], [9.89, 6.568, 4.628], [6.936, 2.871, 4.717], [1.069, 9.756, 1.84], [5.877, 0.783, 5.507], [9.222, 9.004, 4.722], [3.525, 4.101, 11.425], [2.596, 6.24, 4.235], [12.199, 7.285, 3.943], [7.233, 6.606, 6.334], [5.75, 5.739, 2.168], [12.373, 1.106, 6.394], [5.42, 6.805, 8.035], [2.245, 12.263, 7.028]], "S": [[4.903, 12.622, 2.243], [2.614, 2.133, 3.322], [6.808, 3.777, 9.187], [1.529, 0.094, 1.0], [8.648, 6.538, 10.144], [12.428, 4.904, 10.799], [8.233, 0.092, 0.601], [0.504, 3.911, 7.917], [11.735, 11.466, 4.17], [5.636, 5.91, 11.86], [4.627, 1.219, 8.733], [11.973, 1.416, 11.334], [2.405, 6.304, 0.383], [9.977, 9.21, 12.382], [12.26, 6.624, 0.245], [11.391, 6.446, 7.895], [9.969, 12.492, 9.645], [7.899, 3.504, 12.853], [7.69, 9.753, 8.231], [4.129, 12.724, 11.591], [4.435, 2.943, 13.237], [10.182, 3.393, 8.62], [9.176, 6.72, 2.351], [3.863, 9.391, 11.611], [9.373, 2.589, 5.157], [1.709, 2.247, 10.748], [11.105, 9.85, 7.622], [7.048, 11.006, 11.364], [12.627, 3.869, 4.297], [12.68, 10.362, 10.448], [0.293, 3.41, 0.427], [9.012, 12.29, 6.135], [10.165, 2.72, 1.872], [6.61, 2.292, 2.53], [11.692, 11.916, 0.506]], "Si": [[3.63, 10.017, 4.387], [3.587, 6.812, 2.12], [6.906, 8.378, 4.731], [0.329, 10.463, 4.125], [7.216, 9.599, 1.445], [0.345, 3.044, 5.968], [2.695, 8.232, 5.577], [0.539, 5.458, 1.063], [9.034, 0.136, 7.966], [0.891, 11.668, 11.321], [2.554, 2.67, 5.379], [11.727, 11.454, 8.862], [6.708, 5.833, 9.842], [6.332, 12.425, 3.84], [8.242, 2.146, 1.163], [3.064, 11.119, 10.611], [0.526, 11.604, 0.397], [11.958, 4.582, 8.722], [13.233, 3.113, 11.645], [10.236, 1.924, 7.09], [2.112, 11.765, 4.688], [0.403, 0.524, 10.414], [5.814, 10.427, 5.038], [10.82, 9.975, 0.926], [7.807, 9.33, 12.505], [12.328, 0.231, 4.17], [5.997, 4.334, 0.146], [5.169, 10.706, 1.311], [4.694, 3.385, 9.325], [5.148, 11.001, 12.315], [7.209, 7.561, 2.535], [0.438, 5.549, 3.445], [9.167, 10.222, 6.759]]}}, "run_times": ["melt and quench on a learned NEP in LAMMPS, and an anneal on PET-MAD-S 1.6, 6 runs (100 atoms): 815 to 875 s each on 4 vCPUs (Intel Xeon).", "r²SCAN+rVV10 relaxation in VASP, 6 runs (100 atoms): 230 to 757 s each on 16 vCPUs (AMD EPYC, Intel Xeon).", "r²SCAN response to a field in VASP, 4 runs (100 atoms): 865 to 2,689 s each on 16 vCPUs (AMD EPYC, Intel Xeon).", "r²SCAN+rVV10 force constants in VASP, 4 runs (100 atoms): 304 to 633 s each on 16 vCPUs (AMD EPYC, Intel Xeon).", "r²SCAN+rVV10 elastic constants in VASP, 6 runs (100 atoms): 510 to 1,136 s each on 16 vCPUs (AMD EPYC, Intel Xeon).", "HSE06 levels in VASP, 4 runs (100 atoms): 85 to 141 s each on 16 vCPUs (AMD EPYC, Intel Xeon).", "r²SCAN optical spectrum in VASP, 4 runs (100 atoms): 322 to 593 s each on 16 vCPUs (AMD EPYC, Intel Xeon)."]}